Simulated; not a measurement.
{"formula": "Sr5Ag2", "space_group": "C2/c", "property": "electric field gradients and quadrupole couplings", "method": {"name": "r²SCAN", "program": "dft", "known_error": "In our tests on 74 crystals, none a known magnet or with a U, 83 quadrupole couplings lay typically 10% from the measured ones, but small ones can be far off, and in four salts with nearly degenerate d orbitals Fe's Mössbauer splittings were mostly 1.6 to 3 times too large."}, "notes": ["The gradients are for atoms at rest. Vzz is the tensor's principal value of largest size. A coupling is the size of eQVzz/h, for the isotope's tabulated quadrupole moment Q (Stone, IAEA, INDC(NDS)-0833, 2021). A site's number counts its element's sites in the structure's order.", "The gradients are those of the magnetic state, whose order, uneven filling of the orbitals or slight distortion can give a site a gradient or an asymmetry that the structure's symmetry forbids. Where it makes a site's atoms differ, the largest is given. An NQR line leaves out the hyperfine field of that order, which would split it."], "caution": "Some of these results are doubtful; see the notes after them.", "values": {"sites": {"Sr1": {"Vzz_1e21_V_per_m2": 1.81, "asymmetry": 0.93, "Vzz_axis": "at 55° to its shortest bond (to Ag)", "isotope": "87Sr", "quadrupole_coupling_size_MHz": 13.4, "highest_NQR_line_MHz": 2.06}, "Sr2": {"Vzz_1e21_V_per_m2": -3.1, "asymmetry": 0.36, "Vzz_axis": "at 20° to its shortest bond (to Ag)", "isotope": "87Sr", "quadrupole_coupling_size_MHz": 22.9, "highest_NQR_line_MHz": 3.77}, "Sr3": {"Vzz_1e21_V_per_m2": 2.54, "asymmetry": 0.78, "Vzz_axis": "at 78° to its shortest bond (to Ag)", "isotope": "87Sr", "quadrupole_coupling_size_MHz": 18.7, "highest_NQR_line_MHz": 2.96}, "Ag": {"Vzz_1e21_V_per_m2": 3.2, "asymmetry": 0.92}}}, "structure": {"cell": {"a": 18.607, "b": 7.501, "c": 8.383, "beta": 97.6}, "sites": [["Sr", "4e", 0, 0.0754, 0.25], ["Sr", "8f", 0.0931, 0.4005, 0.9191], ["Sr", "8f", 0.216, 0.0812, 0.3138], ["Ag", "8f", 0.11, 0.2025, 0.5807]], "relaxed_in": "r²SCAN", "starting_structure": "a calculated one from the Alexandria database"}, "ground_state": {"method": "r²SCAN", "program": "dft", "energy_above_hull_meV_per_atom": 0, "magnetic_order": "ferromagnetic"}, "notes_on_the_results": {"notes": ["At Ag, a coarser mesh of k-points may change the gradient by up to a quarter, or by 0.04 × 10²¹ V/m² where it is small.", "Where the asymmetry is near 1, Vzz's sign and axis say little.", "The remaining notes are on the crystal's structure and ground state.", "DFT often gives a metal weak moments that the real one lacks, so this one's may not be real."]}, "run_times": {"this_property": ["r²SCAN single point with electric field gradients, 2 runs (14 atoms, spin-polarised): 4.4 min (162 k-points) and 6.0 min (360 k-points) on 16 vCPUs (AMD EPYC)."]}}